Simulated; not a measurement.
{"formula": "K3Ag3Bi2", "space_group": "R-3m", "property": "electric field gradients and quadrupole couplings", "method": {"name": "r²SCAN+rVV10", "program": "dft", "known_error": "In our tests on 74 crystals, 83 quadrupole couplings of various elements lay typically 10% from the measured ones, and within 25% four times in five, though small ones can be far off."}, "notes": ["The gradients are for atoms at rest. Vzz is the tensor's principal value of largest size. A coupling is the size of eQVzz/h, for the isotope's tabulated quadrupole moment Q (Stone, IAEA, INDC(NDS)-0833, 2021, and for Bi arXiv:2503.19488). A site's number counts its element's sites in the structure's order. The gradients are calculated with harder PAW data than usual, which can change the gradients at elements other than Bi by about a tenth.", "Spin–orbit coupling is left out, which can move the gradients at and beside Bi. In our tests it moved some heavy elements' by next to nothing, and Bi's in Bi₂Se₃ by over half.", "The remaining notes are on the crystal's structure and ground state.", "The gap in r²SCAN+rVV10 is typically 20 to 30% too narrow, by our tests.", "With spin–orbit coupling a gap in r²SCAN+rVV10 is usually too narrow, so it needn't be nearer the real one than the gap without."], "values": {"sites": {"K1": {"Vzz_1e21_V_per_m2": -0.065, "asymmetry": 0.0, "isotope": "39K", "quadrupole_coupling_size_MHz": 0.094, "highest_NQR_line_MHz": 0.047}, "K2": {"Vzz_1e21_V_per_m2": 1.9, "asymmetry": 0.0, "isotope": "39K", "quadrupole_coupling_size_MHz": 2.77, "highest_NQR_line_MHz": 1.38}, "Ag": {"Vzz_1e21_V_per_m2": -16.2, "asymmetry": 0.26}, "Bi": {"Vzz_1e21_V_per_m2": 24.1, "asymmetry": 0.0, "Vzz_axis": "along c", "isotope": "209Bi", "quadrupole_coupling_size_MHz": 246, "highest_NQR_line_MHz": 41.0}}}, "structure": {"cell": {"a": 6.121, "c": 22.935}, "sites": [["K", "3a", 0, 0, 0], ["K", "6c", 0, 0, 0.4163], ["Ag", "9d", 0.5, 0, 0.5], ["Bi", "6c", 0, 0, 0.2616]], "relaxed_in": "r²SCAN+rVV10", "starting_structure": "a calculated one, made by putting other elements into a structure from the Materials Project or the Crystallography Open Database and relaxing it with the learned potential PET-OMat"}, "ground_state": {"method": "r²SCAN+rVV10", "program": "dft", "energy_above_hull_meV_per_atom": 6, "magnetic_order": "none"}, "notes_on_the_results": {"notes": ["By Löwdin's projections, Bi's p orbital along the axis of Vzz holds 1.34 electrons, and the two across it 1.49 each on average. These counts move charge from anions to cations, so they compare only between sites with like neighbours, and to about 0.03 electron. In our tests an imbalance of under 0.2 electron followed the gradient poorly."]}, "run_times": {"this_property": ["r²SCAN+rVV10 single point with electric field gradients (8 atoms, 196 k-points, 800 eV cutoff): 71 s on 4 vCPUs (Intel Xeon).", "r²SCAN+rVV10 single point (8 atoms, 196 k-points): 37 s on 4 vCPUs (Intel Xeon).", "Together these used 7.2 vCPU-minutes."]}}